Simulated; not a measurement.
{"formula": "Sr2SnGeSe4", "space_group": "P2/m", "property": "refractive index and optical absorption", "method": {"name": "r²SCAN+rVV10 by independent particles, moved to HSE06's gap, without excitons, local fields, phonons or spin–orbit coupling", "program": "dft", "known_error": "In our tests on 54 crystals with direct gaps over 1.2 eV, it missed the refractive index measured below the gap by 3% on average, while Abbe numbers were about a quarter too high, and absorption near the edge was often only half the measured."}, "notes": ["The onsets share the error of HSE06's gap. In our tests on 150 semiconductors to which it gave 1 to 4 eV, HSE06 missed the measured gap by 0.3 eV on average, and was up to about 1 eV too narrow in ionic ones.", "Coordinates of k are in the reciprocal axes of the conventional cell.", "The remaining notes are on the crystal's structure and ground state.", "The gap in r²SCAN+rVV10 is typically 20 to 30% too narrow, by our tests."], "caution": "Some of these results are doubtful; see the notes after them.", "structure": {"cell": {"a": 7.417, "b": 4.279, "c": 7.427, "beta": 109.4}, "sites": [["Sr", "1a", 0, 0, 0], ["Sr", "1e", 0.5, 0.5, 0], ["Sn", "1f", 0, 0.5, 0.5], ["Ge", "1g", 0.5, 0, 0.5], ["Se", "2m", 0.2542, 0, 0.7387], ["Se", "2n", 0.2633, 0.5, 0.267]], "relaxed_in": "r²SCAN+rVV10", "starting_structure": "a calculated one from the Alexandria database"}, "values": {"refractive_index_at_long_wavelengths": 2.96, "electronic_permittivity": 8.75, "refractive_index_at_589_nm": 3.43, "refractive_index_at_589_nm_by_polarisation": {"perpendicular to the ab plane": 3.27, "along b": 3.5, "along a": 3.5}, "birefringence_at_long_wavelengths": 0.118, "birefringence_at_589_nm": 0.233, "abbe_number": null, "onset_of_direct_absorption_at_1_per_μm_eV": 2.04, "onset_above_band_gap_eV": 0.47, "onset_of_direct_absorption_at_10_per_μm_eV": 2.78, "direct_absorption_at_589_nm_per_μm": 1.6, "efficiency_of_an_ideal_solar_cell_0.5_μm_thick_by_direct_absorption_percent": 19.1}, "ground_state": {"method": "r²SCAN+rVV10", "program": "dft", "energy_above_hull_meV_per_atom": 126, "magnetic_order": "none"}, "notes_on_the_results": {"notes": ["Every transition is moved up by 0.33 eV, which makes the least direct gap 1.56 eV, as in HSE06. That is also its band gap.", "The transition across r²SCAN+rVV10's least direct gap, at the zone-boundary point k = (0, 0, 0.5), is weak: its Kane energy 2|p|²/m is 0.33 eV, as a mean over polarisations. The first transition at that point whose mean Kane energy is 1 eV or more lies 0.95 eV higher.", "Direct absorption that is under 1 per μm, but can still matter in a thick piece, begins at the least direct gap of 1.56 eV.", "Some polarisation reaches 1 per μm at 1.93 eV, and at 2.08 eV all of them do, a spread of 0.15 eV. The first polarisation lies at 35° from c and the last along b, 90° apart.", "Up to 9 eV, the mean ε₂, smoothed by 0.1 eV, has a peak of 21 at 4.4 eV.", "Light of 589 nm lies above the direct gap, so the index there is the real part of a complex one, which we haven't tested and which can change fast with the wavelength. The mean index rises by 0.3910 from 656 to 486 nm, for an Abbe number of 6.2, which doesn't count, since the crystal absorbs at or near those wavelengths.", "Sunlight (AM1.5G) offers 26.9 mA/cm² above the band gap of 1.56 eV, of which a film 500 nm thick on a mirror, with no reflection at its front, absorbs 16.6. With only the radiative loss of a perfect absorber with that gap, a film's efficiency would be 19.1%."]}, "run_times": {"this_property": ["HSE06 single point with band energies (8 atoms, 80 k-points, bands at 6 k-points): 32 s on 16 vCPUs (AMD EPYC).", "r²SCAN+rVV10 single point with independent-particle optics (8 atoms, 80 k-points, 107 bands, k·p interpolation between the k-points): 53 s on 4 vCPUs (AMD EPYC).", "r²SCAN+rVV10 single point with independent-particle optics (8 atoms, 80 k-points, 1 k-point for the optics, 23 empty bands): 25 s on 4 vCPUs (AMD EPYC).", "Together these used 14 vCPU-minutes."]}}